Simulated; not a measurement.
{"formula": "La2Pd3CuSi4", "space_group": "P-4m2", "property": "plasma frequency and Fermi velocity", "method": {"name": "r²SCAN", "program": "The DFT code and BoltzTraP2 26.3.1", "known_error": "In our tests on 28 metals, its plasma frequencies missed the measured ones by 13% in the median and were mostly too high, most of all in the magnets Fe and FeSn, at 1.7 and 2.6 times the measured."}, "notes": ["BoltzTraP2 interpolated the bands from 288 irreducible k-points. The sums over the Fermi surface are at 300 K, without spin–orbit coupling. The plasma frequency is Drude's, unscreened. All electrons are taken to have one mean free path λ, which isn't calculated. Correlations that make electrons heavier are left out."], "structure": {"cell": {"a": 4.258, "c": 9.986}, "sites": [["La", "2g", 0, 0.5, 0.25], ["Pd", "1a", 0, 0, 0], ["Pd", "2g", 0, 0.5, 0.621], ["Cu", "1b", 0.5, 0.5, 0], ["Si", "1c", 0.5, 0.5, 0.5], ["Si", "1d", 0, 0, 0.5], ["Si", "2g", 0, 0.5, 0.8725]], "relaxed_in": "r²SCAN", "starting_structure": "a calculated one from the Alexandria database"}, "values": {"plasma_frequency_eV": 4.79, "rms_fermi_velocity_1e5_m_per_s": 6.36, "resistivity_times_mean_free_path_1e-16_ohm_m2": 14.0, "lowest_plasma_frequency_eV": 3.65, "highest_plasma_frequency_eV": 5.26, "resistivity_times_mean_free_path_along_best_axis_1e-16_ohm_m2": 11.7, "resistivity_times_mean_free_path_along_worst_axis_1e-16_ohm_m2": 22.7}, "ground_state": {"method": "r²SCAN", "program": "dft", "energy_above_hull_meV_per_atom": 31, "magnetic_order": "none"}, "notes_on_the_results": {"notes": ["The plasma frequency is 5.26 eV in the ab plane and 3.65 along c, with a root mean square of 4.79. On their own k-mesh, these sums have 0.39 states per eV and atom at the Fermi level.", "The resistivity times λ is 11.7 × 10⁻¹⁶ Ω m² in the ab plane and 22.7 along c, with a harmonic mean of 14.0."]}, "run_times": {"this_property": ["r²SCAN single point with band energies (10 atoms, 256 k-points, bands at 50 k-points): 26 s on 4 vCPUs (AMD EPYC).", "r²SCAN single point with band energies, 4 runs (10 atoms, 256 k-points): from 13 s (bands at 126 k-points) to 20 s (bands at 320 k-points) on 16 vCPUs (AMD EPYC), summing to 66 s.", "BoltzTraP2, band interpolation and Boltzmann transport, 3 runs (10 atoms, 6 bands): from 7 s (50 irreducible k-points) to 9 s (288 irreducible k-points) on 4 vCPUs (AMD EPYC), summing to 24 s.", "Together these used 21 vCPU-minutes."]}}